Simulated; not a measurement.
{"formula": "SrAgSF", "space_group": "P4/nmm", "property": "point defect", "of": {"defect": "La on Sr's site"}, "method": {"name": "r²SCAN supercell at one k-point, searched from several starting structures in PBEsol, corrected for its size, and set against HSE06's band edges", "program": "VASP 6.6.1, with our DFT code for the band edges and the permittivity, and pydefect 0.10.1 for the correction", "known_error": "Twenty donors' levels were 0.15 eV from measured ones on average, but the seven deeper than 0.1 eV were 0.4 off and the worst 1.4; formation energies were 0.5 eV off for Schottky and Frenkel pairs, nearly all in halides, and a like calculation of neutral oxygen vacancies was 0.8 eV off."}, "notes": ["Charges from +1 to −1 were calculated, in a supercell of 64 atoms whose images lie 11.5 Å apart. There, at one mean-value k-point, away from Γ, VASP relaxed seven defect structures with PBEsol, and then, with r²SCAN, the best at each charge that the defect held. A relaxation stops, often at its first step in the second functional, once it is predicted to gain under 4 meV more in the first or 8 meV in the second, and that gain is counted. One that runs out of steps may have up to 50 meV left. The size correction (after Kumagai and Oba) uses a static permittivity of 11 to 26 by axis.", "Only the nearest neighbours are listed, so longer bonds may be left out.", "The remaining notes are on the crystal's structure and ground state.", "r²SCAN puts Cu's and Ag's filled d levels too high, so such a compound's gap is typically 0.6 to 1.1 eV too narrow, and can close."], "caution": "Some of these results are doubtful; see the notes after them.", "values": {"host_band_gap_eV": 2.32, "stable_charges": [1, 0], "further_charges_may_be_stable": true, "transition_levels": [{"charges": "+1/0", "above_valence_band_eV": 2.3, "below_conduction_band_eV": 0.01, "kind": "shallow donor"}], "formation_energy_with_fermi_level_at_valence_band_top_eV": {"+1": -0.98, "0": 1.32}, "formation_energy_with_fermi_level_in_mid_gap_eV": 0.18, "growth_for_these_energies": {"favours_the_defect": "most", "chemical_potentials_from_elements_at_0_K_eV": {"La": -5.73, "Sr": -4.43}, "in_equilibrium_with": ["elemental Ag", "solid LaSF from the Materials Project"]}}, "structure": {"origin_choice": 2, "cell": {"a": 4.066, "c": 9.117}, "sites": [["Ag", "2a", 0.75, 0.25, 0], ["Sr", "2c", 0.25, 0.25, 0.345], ["S", "2c", 0.25, 0.25, 0.8067], ["F", "2b", 0.75, 0.25, 0.5]], "relaxed_in": "r²SCAN", "starting_structure": "a calculated one from the Materials Project"}, "ground_state": {"method": "r²SCAN", "program": "our DFT code", "energy_above_hull_meV_per_atom": 0, "magnetic_order": "none"}, "notes_on_the_results": {"notes": ["The perfect crystal gains by a distortion that a defect or a carrier set off in another calculation, so it is probably unstable at 0 K, and these numbers are for the undistorted form.", "Aligned by the mean electrostatic potential, HSE06's valence-band top lies 0.47 eV below r²SCAN's, and its conduction-band bottom 0.16 eV above r²SCAN's, whose gap is 1.69 eV with the supercell's settings. Unless it is said below, a deep level stays put while those edges move, so its depth changes by that edge's shift.", "The level (+1/0) is shallow: no deeper state of its electron was found by a search that began in PBEsol, and a hydrogen-like model with a calculated band mass of 0.39 free-electron masses binds it by roughly 0.014 eV.", "At a charge of +1, it has 4 F at 2.44 Å and 4 S at 3.10 Å, where Sr had 4 F at 2.48 Å and 4 S at 3.19 Å.", "Where La has a partly filled d or f shell, its levels are less sure, since r²SCAN misplaces such a shell. At a charge of −1 the extra electrons spread widely from each of the search's usual starting structures that settled in PBEsol, whose conduction band lies too low. So two distorted starting structures were relaxed again at a k-point where that band lies 0.44 eV higher. None gave a settled structure with those electrons localised in the gap. A DX centre isn't ruled out.", "F₂ is taken as no richer than at 1000 K and 1 bar, and all else is at 0 K. With the Fermi level less than 0.98 eV above the valence-band top its energy is below zero, so it would form until it had pushed the Fermi level back.", "Another form of this crystal is 3 meV per atom lower, so this one may be unstable to a distortion that this supercell can't hold."]}, "run_times": {"this_property": ["Our DFT code, r²SCAN single point (8 atoms, 64 k-points): 5 s on 4 vCPUs (AMD EPYC).", "Our DFT code, HSE06 single point (8 atoms, 64 k-points): 16 s on 16 vCPUs (AMD EPYC).", "Our DFT code, r²SCAN single point with band energies (8 atoms, 128 k-points, bands at 4 k-points): 7 s on 4 vCPUs (AMD EPYC).", "Our DFT code, r²SCAN DFPT Γ-point phonons, permittivity and Born charges with their ground state (8 atoms, 100 k-points, further k-points of its own for the field's response): 27 s on 16 vCPUs (AMD EPYC).", "Our DFT code, r²SCAN DFPT Γ-point phonons with their ground state (8 atoms, 384 k-points): 41 s on 16 vCPUs (AMD EPYC).", "pydefect, finite-size charge corrections, 7 runs: 2 to 3 s each on 4 vCPUs (AMD EPYC), summing to 16 s.", "Its runs, timed or not, include those on the perfect crystal, and any on an element, but not those behind its hull of competing phases."]}}